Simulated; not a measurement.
{"formula": "Rb3Mg2Br2Cl5", "space_group": "I4/mmm", "property": "band gap under pressure", "method": {"name": "r²SCAN+rVV10, from cells of slightly less and more volume with the shape and atoms relaxed, at 0 K", "program": "dft", "known_error": "In our tests of r²SCAN on nine mostly stiff crystals without moments, the gap's dE/d ln V was on average 1.0 eV from the measured one and its dE/dP 7 meV per GPa, though a soft crystal's error per GPa can be many times that."}, "notes": ["The remaining notes are on the crystal's structure and ground state.", "The gap of a halide in r²SCAN+rVV10 is typically 25 to 35% too narrow, by our tests."], "values": {"gap_slope_with_pressure_meV_per_GPa": 156, "gap_slope_with_log_volume_eV": -4.43, "least_direct_gap_slope_with_log_volume_eV": -4.48, "hydrostatic_bulk_modulus_GPa": 28.3}, "structure": {"cell": {"a": 4.983, "c": 26.717}, "sites": [["Rb", "2a", 0, 0, 0], ["Rb", "4e", 0, 0, 0.1789], ["Mg", "4e", 0, 0, 0.406], ["Br", "4e", 0, 0, 0.3065], ["Cl", "2b", 0, 0, 0.5], ["Cl", "8g", 0, 0.5, 0.0917]], "relaxed_in": "r²SCAN+rVV10", "starting_structure": "a calculated one from the Alexandria database"}, "ground_state": {"method": "r²SCAN+rVV10", "program": "dft", "energy_above_hull_meV_per_atom": 0, "band_gap_eV": 5.17, "magnetic_order": "none"}, "notes_on_the_results": {"notes": ["With 2% less and more volume (steps of 0.02 in ln V), and the shape and atoms relaxed, the pressure changes by +0.60 and −0.54 GPa, which is a bulk modulus of 28.3 GPa. Each 1% of volume changes a by 0.31% and c by 0.38%.", "The r²SCAN+rVV10 gap changes by +90 meV when squeezed and by −87 meV when stretched, so dE/d ln V is −4.43 eV and dE/dP is 156.2 meV per GPa.", "The least direct gap changes by +91 meV when squeezed and by −88 meV when stretched, so its dE/d ln V is −4.48 eV and its dE/dP is 158.1 meV per GPa."]}, "run_times": {"this_property": ["r²SCAN+rVV10 relaxation in a fixed cell, 5 runs (12 atoms, 128 k-points): from 3 s (1 step) to 10 s (5 steps) on 16 vCPUs, summing to 30 s.", "r²SCAN+rVV10 single point with band energies, 3 runs (12 atoms, bands at 20 k-points): from 5 s to 6 s (both of those: 25 k-points) on 4 vCPUs (AMD EPYC), summing to 17 s.", "Together these used 9.1 vCPU-minutes."]}}